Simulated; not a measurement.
{"formula": "Sr3La3Au4", "space_group": "Amm2", "property": "optical response and colour of a metal", "method": {"name": "r²SCAN", "program": "dft", "known_error": "In our tests on 21 metals, its reflectance near 633 nm missed the measured one by 4 percentage points in the median, but by 19 to 28 in copper, TiN and AuAl₂, and in an earlier test by 38 in VN."}, "notes": ["The spectrum is that of independent particles, without local fields or spin–orbit coupling. The free electrons' damping isn't calculated, but taken as 0.1 eV. The transitions between bands are smeared by 0.1 eV, and their lifetimes, which would smooth peaks and dips, are left out.", "A reflectance is a flat surface's at normal incidence, and the colour is that of its mirror reflection in daylight. They and ε are means over polarisations. The film is free-standing and has that mean ε, and the sunlight is AM1.5G. The sphere is far smaller than the wavelength, and a value for a range is a mean over photon energy.", "r²SCAN puts the filled d bands of Au too high, so any transitions from them begin too low, in a true metal by some tenths of an eV. r²SCAN misplaces the f levels of La, so the transitions from or to them are unreliable.", "The lowest plasmon is taken as the first energy at which ε₁ rises through zero with an ε₂ under 2, or under 5 if that zero is sharp. The strongest peak of energy loss can lie far higher."], "structure": {"cell": {"a": 4.2, "b": 11.939, "c": 12.302}, "sites": [["Sr", "2a", 0, 0, 0], ["Sr", "4e", 0.5, 0.2486, 0.4094], ["La", "2a", 0, 0, 0.3055], ["La", "4d", 0, 0.154, 0.6592], ["Au", "2b", 0.5, 0, 0.522], ["Au", "2b", 0.5, 0, 0.7847], ["Au", "4e", 0.5, 0.1421, 0.1639]], "relaxed_in": "r²SCAN", "starting_structure": "a calculated one from the Alexandria database"}, "values": {"unscreened_plasma_energy_of_free_electrons_eV": 1.96, "least_unscreened_plasma_energy_over_polarisations_eV": 1.67, "polarisation_of_plasmon_and_onset": "along a", "lowest_plasmon_eV": 3.59, "interband_onset_eV": null, "width_of_clear_window_above_plasmon_eV": 0.0, "reflectance_percent": {"450 nm": 53, "550 nm": 65, "633 nm": 64, "650 nm": 64}, "permittivity_at_633_nm": {"ε1": -9.0, "ε2": 13}, "interband_ε2": {"0.5 eV": 101, "0.75 eV": 52, "1 eV": 34, "1.25 eV": 25, "1.5 eV": 21, "2 eV": 12, "3 eV": 3.6, "5 eV": 6.9}, "plasmonic_quality_−ε1/ε2_at_633_nm": 0.72, "colour_CIELAB": {"L*": 84, "a*": -4, "b*": 10, "C*": 11}, "sunlight_absorbed_by_an_opaque_piece_percent": 37, "daylight_through_a_10_nm_film_percent": 41, "width_of_hyperbolic_range_eV": 0.0, "absorption_of_a_small_sphere_in_water_um2_per_um3": {"400 to 700 nm": 40, "700 to 1350 nm": 6.0}, "mean_interband_ε2_from_800_to_2500_nm": 41}, "ground_state": {"method": "r²SCAN", "program": "dft", "energy_above_hull_meV_per_atom": 54, "magnetic_order": "none"}, "notes_on_the_results": {"notes": ["The free electrons' plasma energy is 1.96 eV (2.3 along a, 1.7 along b and 1.8 along c). The plasmon is given for light polarised along a, where the crystal conducts best. That polarisation's ε₁ first rises through zero at 0.14 eV, but with an ε₂ of 299 that is too damped to count as a plasmon. The lowest zero that is sharp, or has little loss, is the plasmon at 3.59 eV. By axis, the lowest plasmons are: 3.59 eV (a zero at 0.14 eV is too damped) along a, none under 8 eV (a zero at 3.33 eV is too damped) along b and none under 8 eV (a zero at 3.07 eV is too damped) along c.", "Up to 8 eV, the mean ε₂ of the transitions between bands has local peaks of 5.2 at 3.8 eV and 6.9 at 5.2 eV. For light polarised along a, the ε₂ of the transitions between bands is already over 1 at 0.3 eV, the lowest energy that is looked at, so no onset is given. It is over 1 at the plasmon, so no clear window, in which it would stay under 1, opens there.", "At 633 nm, by axis, ε is −14 + 12i along a, −6.1 + 13i along b and −6.7 + 13i along c. Depending on the polarisation, it reflects 74% along a, 58% along b and 59% along c, a contrast of 16 points.", "Between 0.5 and 5 eV, a small sphere of it in water absorbs with its most prominent peak at 3.08 eV, where its cross-section for each volume is 78 μm² per μm³ and ε is −2.9 + 2.5i for the polarisation that absorbs most. The sphere's plasmon needs ε₁ near −3.5 and a small ε₂.", "From 5.29 eV to 6.07 eV, ε₁ is negative for one polarisation and positive for another, and that is the widest of several such stretches. But to count as hyperbolic it has to be larger in size than ε₂ in both, and no such range is 0.05 eV wide. Within that stretch it comes nearest at 5.42 eV, where ε is −0.62 + 6.6i along a, 0.52 + 6.7i along b and 0.65 + 6.9i along c."]}, "run_times": {"this_property": ["r²SCAN single point with independent-particle optics (10 atoms, 192 k-points, 96-point k-mesh for the optics, 205 bands, k·p interpolation between the k-points): 3.2 min on 4 vCPUs (Intel Xeon)."]}}